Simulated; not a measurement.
{"formula": "Sb2SiTe4", "space_group": "R-3m", "property": "electronic permittivity and Born charges", "method": {"name": "HSE06 perturbation theory, with the ions held, on the structure from r²SCAN+rVV10", "program": "dft", "known_error": "In our tests of HSE06 on 19 crystals without moments, the electronic permittivity was typically 2% from the measured one, and at worst 35% too low."}, "notes": ["The structure's stability wasn't tested in HSE06.", "The remaining notes are on the crystal's structure and ground state.", "Without spin–orbit coupling, a narrow gap in r²SCAN+rVV10 of a compound of Sb, Te, Hg or Tl can be too wide as well as too narrow.", "With spin–orbit coupling a gap in r²SCAN+rVV10 is usually too narrow, so it needn't be nearer the real one than the gap without."], "caution": "Some of these results are doubtful; see the notes after them.", "structure": {"cell": {"a": 4.22, "c": 41.272}, "sites": [["Sb", "6c", 0, 0, 0.4215], ["Si", "3a", 0, 0, 0], ["Te", "6c", 0, 0, 0.13], ["Te", "6c", 0, 0, 0.2947]], "relaxed_in": "r²SCAN+rVV10", "starting_structure": "a calculated one from the Alexandria database"}, "values": {"electronic_permittivity": null, "refractive_index": null, "principal_refractive_indices": null, "birefringence": null, "reflectance_below_the_gap": null, "electronic_polarisability_Å3_per_formula_unit": null, "electronic_permittivity_tensor": null, "born_charges_e": null}, "ground_state": {"method": "r²SCAN+rVV10", "program": "dft", "energy_above_hull_meV_per_atom": 110, "magnetic_order": "none"}, "notes_on_the_results": {"notes": ["The field's first k-mesh was too coarse, so HSE06's response is from a finer one.", "The numbers that follow are only as calculated, and are too unsure to count as results. The response to a field didn't converge with the k-points of our usual mesh, nor with those of a finer one.", "Electronic permittivity ε∞, with the ions held: 42.97 in the plane of a and b and 22.60 along c, with a mean of 36.18. Well below the gap and above the vibrations, the mean gives a refractive index of 6.015, and the birefringence is 1.802, with the lower index for a field along c.", "Born charges in e, as means over directions: Sb +8.27 (principal values +4.37, +10.23 and +10.23), Si +7.93 (principal values +3.63, +10.08 and +10.08), Te1 −5.05 (principal values −6.67, −6.67 and −1.81), Te2 −7.19 (principal values −8.60, −8.60 and −4.37).", "Where the gap without exact exchange is narrow or closed, as it is here, HSE06's electronic permittivity can be far off.", "Spin–orbit coupling closes the gap in r²SCAN+rVV10, so these values, which leave it out, may be far off."]}, "run_times": {"this_property": ["HSE06 single point (7 atoms, 49 k-points): 17 s on 16 vCPUs (AMD EPYC).", "HSE06 DFPT permittivity and Born charges with their ground state, 2 runs (7 atoms): 12 min (49 k-points) and 22 min (128 k-points) on 32 vCPUs (AMD EPYC).", "Together these used 18 vCPU-hours."]}}